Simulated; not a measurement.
{"formula": "Ca6S5", "space_group": "C2/m", "property": "refractive index and optical absorption", "method": {"name": "r²SCAN+rVV10 by independent particles, moved to HSE06's gap, without excitons, local fields, phonons or spin–orbit coupling", "program": "dft", "known_error": "In our tests on 54 crystals with direct gaps over 1.2 eV, it missed the refractive index measured below the gap by 3% on average, while Abbe numbers were about a quarter too high, and absorption near the edge was often only half the measured."}, "notes": ["Coordinates of k are in the reciprocal axes of the conventional cell."], "caution": "The crystal's structure or ground state is in some doubt; see the notes after the results.", "values": {"refractive_index_at_long_wavelengths": 2.47, "electronic_permittivity": 6.09, "refractive_index_at_589_nm": 2.37, "refractive_index_at_589_nm_by_polarisation": {"nearly perpendicular to the bc plane": 2.16, "along b": 2.41, "at 5° from c": 2.54}, "birefringence_at_long_wavelengths": 0.009, "birefringence_at_589_nm": 0.378, "abbe_number": null, "onset_of_direct_absorption_at_1_per_μm_eV": 1.12, "onset_above_band_gap_eV": 0.23, "onset_of_direct_absorption_at_10_per_μm_eV": 1.84, "direct_absorption_at_589_nm_per_μm": 18, "efficiency_of_an_ideal_solar_cell_0.5_μm_thick_by_direct_absorption_percent": 24.3}, "structure": {"cell": {"a": 6.927, "b": 11.999, "c": 6.929, "beta": 109.49}, "sites": [["Ca", "4i", 0.2511, 0, 0.7496], ["Ca", "8j", 0.249, 0.334, 0.749], ["S", "2a", 0, 0, 0], ["S", "4g", 0, 0.3328, 0], ["S", "4h", 0, 0.1665, 0.5]], "relaxed_in": "r²SCAN+rVV10", "starting_structure": "a calculated one from the Alexandria database"}, "ground_state": {"method": "r²SCAN+rVV10", "program": "dft", "energy_above_hull_meV_per_atom": 44, "magnetic_order": "none"}, "notes_on_the_results": {"notes": ["Every transition is moved up by 0.45 eV, which makes the least direct gap 0.99 eV, as in HSE06. The band gap in HSE06 is 0.90 eV, and without phonons nothing is absorbed between the two.", "The transition across r²SCAN+rVV10's least direct gap, at the zone-boundary point k = (0, 1, 0), is forbidden or nearly so: its Kane energy 2|p|²/m is under 0.01 eV. No transition at that point up to 3.0 eV higher has a mean Kane energy of 1 eV.", "Some polarisation reaches 1 per μm at 1.10 eV, and at 1.22 eV all of them do, a spread of 0.12 eV. The first polarisation lies at 28° from a and the last at 50° from c, 88° apart.", "Up to 8 eV, the mean ε₂, smoothed by 0.1 eV, has peaks of 4.2 at 2.0 eV, 4.8 at 5.1 eV and 6.0 at 7.4 eV.", "Light of 589 nm lies above the direct gap, so the index there is the real part of a complex one, which we haven't tested and which can change fast with the wavelength. The mean index doesn't rise from 656 nm to 486, where it is 2.75 and 2.00, so it has no Abbe number.", "Sunlight (AM1.5G) offers 52.1 mA/cm² above the band gap of 0.90 eV, of which a film 500 nm thick on a mirror, with no reflection at its front, absorbs 43.6 by direct transitions. With only the radiative loss of a perfect absorber with that gap, a film's efficiency would be 24.3%.", "The onsets share the error of HSE06's gap. In our tests on 27 semiconductors to which it gave under 1 eV, HSE06 missed the measured gap by 0.2 eV on average.", "The remaining notes are on the crystal's structure and ground state.", "In r²SCAN+rVV10, a gap as narrow as this crystal's is often half the real one, or less."]}, "run_times": {"this_property": ["HSE06 single point with band energies (11 atoms, 4×4×4 k-mesh, bands at 2 k-points): 21 s on 16 vCPUs (AMD EPYC).", "r²SCAN+rVV10 single point with independent-particle optics (11 atoms, 5×5×5 k-mesh, 80 empty bands, k·p interpolation between the k-points): 16 min on 4 vCPUs (AMD EPYC).", "r²SCAN+rVV10 single point with independent-particle optics (11 atoms, 5×5×5 k-mesh, 1 k-point for the optics, 47 empty bands): 9 s on 16 vCPUs (AMD EPYC).", "Together these used 74 vCPU-minutes."]}}